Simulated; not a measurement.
{"formula": "Sr2PdPtBi4", "space_group": "Amm2", "property": "Bader charges", "method": {"name": "r²SCAN+rVV10, with Bader's analysis of the density", "program": "our DFT code", "known_error": "In our tests on over 100 crystals, our DFT code's and VASP's mean charges of an element differed by 0.01 e in the median, and by about 0.3 e at most, in perchlorates, where our DFT code's match a calculation with all the electrons."}, "notes": ["Sites are numbered by element in the order of the structure's list, and are given only where an element's atoms differ by 0.05 e or more.", "A Bader charge is not an oxidation state: in a salt it's usually smaller, and in an alloy it also counts how the atoms share the space.", "Our own script averages the atoms' charges, and gives any maximum of the density on a bond between two like atoms of a non-metal or metalloid to those atoms.", "Electrons between the atoms, as in an electride, count as an atom's unless the density has a maximum there.", "The values leave out spin–orbit coupling."], "structure": {"cell": {"a": 5.174, "b": 4.777, "c": 18.937}, "sites": [["Sr", "2a", 0, 0, 0], ["Sr", "2b", 0.5, 0, 0.2144], ["Pd", "2a", 0, 0, 0.7911], ["Pt", "2b", 0.5, 0, 0.4237], ["Bi", "2a", 0, 0, 0.3628], ["Bi", "2a", 0, 0, 0.6496], ["Bi", "2b", 0.5, 0, 0.5656], ["Bi", "2b", 0.5, 0, 0.8518]], "relaxed_in": "r²SCAN+rVV10", "starting_structure": "a calculated one from the Open Quantum Materials Database"}, "values": {"mean_charges_e": {"Sr": 1.43, "Pd": -0.71, "Pt": -1.07, "Bi": -0.27}, "charges_of_unlike_sites_e": {"Bi1": 0.08, "Bi2": -0.67, "Bi3": -0.56, "Bi4": 0.08}, "mean_basin_volumes_Å3": {"Sr": 21.8, "Pd": 24.2, "Pt": 27.9, "Bi": 34.5}}, "ground_state": {"method": "r²SCAN+rVV10", "program": "our DFT code", "energy_above_hull_meV_per_atom": 57, "magnetic_order": "none"}, "run_times": {"this_property": ["Our DFT code, r²SCAN+rVV10 single point with Bader charges (8 atoms, 450 k-points): 22 s on 16 vCPUs (AMD EPYC)."]}}